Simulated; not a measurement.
{"formula": "ZnCrVO4", "space_group": "Imma", "property": "relaxed structure and formation energy", "method": {"name": "r²SCAN+U (U = 1 eV on Cr and 1 eV on V)", "program": "dft", "known_error": "On oxides and halides with a U in our tests, it missed measured formation enthalpies by 0.03 eV per atom and volumes by 1% on average. Its competing phases and elements may have used any of our builds. Put on one zero, their energies agreed within 0.13 meV per atom in nine of ten, but about one magnetic run in fifty ended in another state."}, "notes": ["The hull is built from a list of measured and predicted phases of these elements, in the same method. Most of those were relaxed by a learned potential and then loosely by DFT, which in a few left the potential's cell as it was.", "The energies of the metals with a U, and of O₂, F₂ and Cl₂, each have a shift that is fitted to measured formation enthalpies.", "A label such as O1 counts that element's sites, in the structure's order.", "The formation energy is relative to hcp Zn, Cr's fitted energy, V's fitted energy and O₂'s fitted energy.", "Our list of phases has no other structure of this formula, so none was compared.", "In our tests on oxides, the gap in r²SCAN with a U missed measured ones by 0.5 eV on average, and was about as often too wide as too narrow.", "r²SCAN+U can choose the wrong magnetic order, or give one to a crystal that really has none."], "caution": "Some of these results are doubtful; see the notes after them.", "values": {"formation_energy_eV_per_atom": -2.295, "energy_above_hull_meV_per_atom": 5, "band_gap_eV": 1.1, "gap_is_direct": false, "least_direct_gap_eV": 1.4, "density_g_per_cm3": 5.26, "volume_Å3_per_atom": 10.47, "magnetic_order": "ferrimagnetic", "kind_of_order_is_decided_in_this_method": true, "net_moment_μB_per_formula_unit": 1.0, "dimensions_of_bonding": 3, "is_polar": false, "nearest_neighbours_Å": {"Zn–O": 1.97, "Cr–O": 2.0, "V–O": 2.01}, "neighbours": {"Zn": "4 O at 1.97 Å [ZnO₄ tetrahedron]", "Cr": "6 O at 2.00 Å [CrO₆ octahedron, angles 84 to 96°]", "V": "6 O (4 at 2.01 and 2 at 2.04 Å) [VO₆ octahedron, angles 84 to 96°]", "O1": "1 Zn at 1.97 Å, 2 Cr at 2.00 Å and 1 V at 2.04 Å", "O2": "1 Zn at 1.97 Å, 1 Cr at 2.00 Å and 2 V at 2.01 Å"}, "shortest_distances_of_other_pairs_Å": {"V–V": 2.95, "Cr–V": 2.96, "Cr–Cr": 2.97, "Zn–Cr": 3.46, "Zn–V": 3.47, "Zn–Zn": 3.61}, "lowest_mixture_of_other_formulas": [{"formula": "ZnCr2O4", "space_group": "Fd-3m", "share_of_atoms": 0.5, "formation_energy_eV_per_atom": -2.261, "structure_is_from": "the Materials Project"}, {"formula": "ZnV2O4", "space_group": "I4_1/a", "share_of_atoms": 0.5, "formation_energy_eV_per_atom": -2.34, "structure_is_from": "the Materials Project"}], "energy_above_that_mixture_meV_per_atom": 5}, "structure": {"cell": {"a": 5.93, "b": 5.894, "c": 8.392}, "sites": [["Zn", "4e", 0, 0.25, 0.6239], ["Cr", "4c", 0.25, 0.25, 0.25], ["V", "4a", 0, 0, 0], ["O", "8h", 0, 0.0234, 0.2421], ["O", "8i", 0.2299, 0.25, 0.0118]], "relaxed_in": "r²SCAN+U (U = 1 eV on Cr and 1 eV on V)", "before_relaxation": {"source": "a calculated one from the Alexandria database", "space_group": "Imma", "cell": {"a": 6.045, "b": 6.063, "c": 8.484}, "sites": [["Zn", "4e", 0, 0.25, 0.6229], ["Cr", "4c", 0.25, 0.25, 0.25], ["V", "4a", 0, 0, 0], ["O", "8h", 0, 0.0235, 0.2396], ["O", "8i", 0.2299, 0.25, 0.0118]]}}, "notes_on_the_results": {"notes": ["A learned potential took the relaxation's first steps, and DFT finished it. Its relaxation looked for no distortion of lower symmetry, except any that an order of spins or orbitals brings. A separate calculation of its harmonic phonons, in the same method, gave an imaginary mode. That may mean that the crystal would distort at 0 K, but in a metal or a magnet it can also be only an error of that calculation. These values are for the structure as given.", "Through its 4 O, Zn shares corners with 6 Cr and 6 V. Through its 6 O, Cr shares edges with 2 Cr and 4 V, and corners with 6 Zn. Through its 6 O, V shares edges with 4 Cr and 2 V, and corners with 6 Zn.", "The relaxed crystal is itself among the listed phases, one from Alexandria.", "Occupations of the d shells' natural orbitals, out of 1 for each spin, with U = 1 eV on Cr and 1 eV on V: Cr, majority 0.98 × 3, 0.31, 0.30 and minority 0.24, 0.23, 0.10, 0.09 × 2; V, majority 0.98, 0.95, 0.26, 0.25, 0.15 and minority 0.23, 0.21, 0.10, 0.08 × 2.", "The electrons with a U may settle in several states, and this is the lowest that a search found in this cell. The orbitals with a U have less symmetry than the starting structure, and the atoms were free to follow.", "The band gap is indirect, from the zone-boundary point k = (0, 0, 1) to Γ. Both edges of the gap belong to the minority spin. The least direct gap within one spin lies at a point near k = (0, 0.2, 1). Here k is in the reciprocal axes of the conventional cell."]}, "run_times": {"relaxation_and_ground_state": ["The learned potential PET-OMat, first guess at the structure, which DFT may not use (14 atoms): 8 s on 4 vCPUs (Intel Xeon).", "r²SCAN+U single point, 22 runs: from 9 s (14 atoms, 48 k-points, light settings) to 54 s (14 atoms, 48 k-points, spin-polarised, light settings) on 4 vCPUs (AMD EPYC), summing to 8.4 min.", "r²SCAN+U search for the lowest filling of the orbitals, 3 runs (14 atoms, 16 k-points, spin-polarised, light settings): 13 s to 3.2 min each on 4 vCPUs (AMD EPYC), summing to 4.4 min.", "r²SCAN+U relaxation, 9 runs (spin-polarised): from 14 s (14 atoms, 4×4×4 k-mesh, 3 steps) to 41 s (28 atoms, 36 k-points, 7 steps) on 16 vCPUs (AMD EPYC), summing to 3.6 min.", "r²SCAN+U single point with band energies, 2 runs (14 atoms, 294 k-points, spin-polarised): 18 s (bands at 35 k-points) and 23 s (bands at 136 k-points) on 16 vCPUs (AMD EPYC).", "Together these used 2.0 vCPU-hours."]}}